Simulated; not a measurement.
{"material": "I4/mmm WSi₂(001) on P4₂/n Nb₃Si(100)", "family": "joints between two conductors", "design": {"substrate": "Nb3Si", "film": "WSi2", "fit": 1}, "method": "One abrupt interface between two stoichiometric slabs in vacuum, at 0 K, with the film strained to the substrate. Indices are on the axes of each space group's standard setting. Each crystal was relaxed beforehand in r²SCAN+rVV10 in VASP. The learned potential PET-MAD ranked its faces and endings, and with D3 chose the arrangement, and but for magnetic metals and some other magnets set the film's thinning and inner displacements and each slab's far face, which DFT holds as they are. r²SCAN+rVV10 in our DFT code (PAW, 480 eV, dipole correction) relaxed up to 6 Å on each side of the interface, and the same atoms of each slab alone, for up to three pairs of endings. The values are those of the pair with the highest work of separation less the cost of its two cuts, which is the potential's less what the bare slabs gain in DFT.", "check_against_measurements": {"summary": "The works were compared with published values for 30 pairs. The 6 pairs of solid elements, whose values rest on estimated surface energies, were 0.27 J/m² off (root mean square), but the 24 of a metal on a carbide, nitride or boride, mostly measured as liquid drops and then raised by 28% (the median by which the solid metals' calculated surface energies exceed their liquids' measured surface tensions), were 1.3 J/m² too high on average, and their differences hardly beat predicting none (1.15 against 1.26 J/m²). The work functions of 41 faces, nearly all of elements, were 0.31 eV off, and 0.11 eV too low on average. Works between other compounds, and the distance, are unchecked. About a fifth of the library was added after this comparison: most of its magnets, ordered alloys and semimetals, every crystal of over 24 atoms, and those with Pr, Nd or a noble gas.", "properties": {"work of separation": {"bar": "missed, with an error in a change of 1.18 J/m², against a bar of 0.45 and 1.44 for predicting no change", "least_change_taken_as_resolved": "1.45 J/m²"}, "contact potential": {"bar": "missed, with an error in a change of 0.41 eV, against a bar of 0.30 and 0.82 for predicting no change", "least_change_taken_as_resolved": "0.45 eV"}}}, "warnings": ["Only those faces of Nb₃Si that have small cells were tried, so it may have one of lower energy.", "Nothing tests how far the two crystals would react in time, or whether this interface could be grown. Other faces, endings or oxygen contents can give very different values."], "caution": "Some of these results are doubtful; see the notes after them.", "substrate": {"formula": "Nb3Si", "space_group": "P4_2/n", "lattice_lengths_A": [10.206, 10.206, 5.192], "face": "(100)", "cells_in_the_ending": 1, "outer_planes_before_relaxing": "Nb₂, NbSi at 0.8 Å, NbSi at 1.2 Å, Nb₂ at 1.9 Å", "on_the_relaxed_bare_face": "each element's outermost atom lies at a depth of 0.0 Å for Nb and 0.3 Å for Si", "bare_work_function_eV": 3.65}, "film": {"formula": "WSi2", "space_group": "I4/mmm", "lattice_lengths_A": [3.204, 3.204, 7.795], "face": "(001)", "cells_in_the_ending": 1, "outer_planes_before_relaxing": "Si, W at 1.3 Å, Si at 2.6 Å", "on_the_relaxed_bare_face": "each element's outermost atom lies at a depth of 0.0 Å for Si and 1.2 Å for W", "note": "The lattice lengths are the unstrained crystal's, and the bare levels the strained film's.", "bare_work_function_eV": 4.58}, "fit": "10 cells of WSi₂(001) on 2 of Nb₃Si(100), with [3-10] along [010], in 106.0 Å² and 186 atoms; the film is strained by +2.5% and +0.8% in the plane and −0.4% along its normal", "values": {"work_of_separation_J_per_m2": 4.11, "shortest_distance_across_A": 2.36, "contact_potential_eV": 0.94}, "standard_errors": {"work_of_separation_J_per_m2": 0.03, "contact_potential_eV": 0.12}, "definitions": {"work_of_separation_J_per_m2": "The energy to part the interface into two relaxed slabs, with the film still strained.", "shortest_distance_across_A": "The shortest distance between an atom of the substrate and one of the film.", "contact_potential_eV": "The film's work function less the substrate's, on the bare faces that join.", "standard_errors": "Rough allowances for tied endings, a field in a slab, charge in r²SCAN's bands or a semimetal's gap on the k-mesh. They aren't statistical, and leave out the method's own error."}, "search": ["the learned potential PET-MAD, with D3's dispersion, relaxed 48 placings of 3 pairs of endings, and has a work of separation of 4.21 J/m² for this one", "Nb₃Si ends, before relaxing and in one cell of its face, in Nb₂, NbSi at 0.8 Å, NbSi at 1.2 Å, Nb₂ at 1.9 Å", "WSi₂ ends, before relaxing and in one cell of its face, in Si, W at 1.3 Å, Si at 2.6 Å"], "other_endings": ["in the same DFT with Nb₃Si ending in Nb, Nb₂Si at 0.6 Å, Nb₂Si at 1.5 Å, Nb at 2.1 Å, which ranks 0.05 J/m² behind: contact potential +0.70 eV and work of separation 4.06 J/m², with a bare work function of 3.88 eV for Nb₃Si and Si–Si nearest across (its joined cell's furthest atom, of Si, moved 2.03 Å; less sure, for a rearranged joined cell)", "in the same DFT with Nb₃Si ending in NbSi, Nb at 0.6 Å, Nb₂ at 1.2 Å, NbSi at 1.9 Å (the cut goes through a plane of Nb₂Si, and leaves it partly filled, with NbSi), which ranks 0.28 J/m² behind: contact potential +0.26 eV and work of separation 3.93 J/m², with a bare work function of 4.32 eV for Nb₃Si and Si–Si nearest across (its joined cell's furthest atom, of Si, moved 1.76 Å; less sure, for a rearranged joined cell)", "another pair of endings ties with the first, in this ranking or in the potential's alone, so its values could have come first"], "bonding": "shortest distance across 2.36 Å (Si–Nb, the film's atom first); contacts within 1.17 times their covalent radii and 0.7 Å of both atoms' shortest: Si–Nb 28.3 per nm² at 2.36–2.99 Å, Si–Si 4.7 per nm² at 2.41–2.54 Å, W–Nb 2.8 per nm² at 2.77–2.95 Å", "structure": {"cell_A": [[0.0, 10.206, 0.0], [-10.384, 0.0, 0.0], [0.0, 0.0, 40.32]], "symbols": "Nb Nb Si Nb Nb Si Nb Nb Nb Nb Si Nb Nb Si Nb Nb Nb Nb Si Nb Nb Si Nb Nb Nb Nb Si Nb Nb Si Nb Nb Nb Nb Si Nb Nb Si Nb Nb Nb Nb Si Nb Nb Si Nb Nb Nb Nb Si Nb Nb Si Nb Nb Nb Nb Si Nb Nb Si Nb Nb Nb Nb Si Nb Nb Si Nb Nb Nb Nb Si Nb Nb Si Nb Nb Nb Nb Si Nb Nb Si Nb Nb Nb Nb Si Nb Nb Si Nb Nb Si W Si Si W Si Si W Si Si W Si Si W Si Si W Si Si W Si Si W Si Si W Si Si W Si Si W Si Si W Si Si W Si Si W Si Si W Si Si W Si Si W Si Si W Si Si W Si Si W Si Si W Si Si W Si Si W Si Si W Si Si W Si Si W Si Si W Si Si W Si Si W Si Si W Si", "substrate_atoms": 96, "positions_from_the_learned_potential_A": [[-3.79, 5.13, 7.18], [-10.31, 7.73, 7.91], [-1.18, 5.23, 7.44], [-2.5, 2.36, 7.89], [-5.06, 3.15, 8.49], [-1.36, 9.99, 8.27], [-2.53, 7.22, 8.66], [-3.92, 10.13, 9.01], [-2.45, 4.26, 9.69], [-5.09, 5.97, 9.76], [-3.71, 2.07, 10.34], [-1.15, 1.46, 10.38], [-1.26, 8.75, 10.67], [-3.85, 8.11, 10.73], [-5.03, 4.07, 11.46], [-2.47, 6.01, 11.59], [-4.01, 0.13, 12.03], [-2.52, 2.92, 12.51], [-1.45, 0.29, 12.67], [-5.12, 7.04, 12.76], [-2.67, 8.27, 13.5], [-1.14, 4.82, 13.58], [-0.07, 2.18, 13.74], [-3.77, 4.94, 14.19], [-0.17, 9.34, 14.69], [-2.77, 0.99, 14.81], [-4.05, 7.2, 15.39], [-1.42, 6.59, 15.51], [-1.42, 3.61, 15.84], [-4.05, 3.0, 15.96], [-2.75, 9.22, 16.6], [-0.18, 0.83, 16.64], [-3.77, 5.27, 17.14], [-0.08, 8.06, 17.61], [-1.16, 5.39, 17.78], [-2.73, 1.89, 17.9], [-5.21, 3.08, 18.55], [-1.43, 9.96, 18.79], [-2.46, 7.31, 18.88], [-3.99, 9.94, 19.5], [-2.53, 4.19, 19.72], [-4.95, 6.21, 19.77], [-3.86, 2.04, 20.49], [-1.34, 1.48, 20.82], [-1.03, 8.68, 21.07], [-3.55, 8.07, 21.22], [-5.2, 4.06, 21.37], [-2.36, 5.94, 21.86], [-8.98, 5.13, 7.18], [-5.12, 7.73, 7.91], [-6.38, 5.23, 7.44], [-7.69, 2.36, 7.89], [-10.25, 3.15, 8.49], [-6.55, 9.99, 8.27], [-7.72, 7.22, 8.66], [-9.12, 10.13, 9.01], [-7.65, 4.26, 9.69], [-10.28, 5.97, 9.76], [-8.9, 2.07, 10.34], [-6.34, 1.46, 10.38], [-6.45, 8.75, 10.67], [-9.05, 8.11, 10.73], [-10.22, 4.07, 11.46], [-7.66, 6.01, 11.59], [-9.2, 0.13, 12.03], [-7.71, 2.92, 12.51], [-6.64, 0.29, 12.67], [-10.31, 7.04, 12.76], [-7.86, 8.27, 13.5], [-6.34, 4.82, 13.58], [-5.27, 2.18, 13.74], [-8.96, 4.94, 14.19], [-5.36, 9.34, 14.69], [-7.96, 0.99, 14.81], [-9.24, 7.2, 15.39], [-6.61, 6.59, 15.51], [-6.61, 3.61, 15.84], [-9.24, 3.0, 15.96], [-7.94, 9.22, 16.57], [-5.34, 0.84, 16.67], [-8.99, 5.27, 17.12], [-5.24, 8.06, 17.6], [-6.31, 5.42, 17.72], [-7.9, 1.87, 17.86], [-0.04, 3.04, 18.49], [-6.6, 9.93, 18.75], [-7.66, 7.33, 18.79], [-9.22, 10.01, 19.34], [-7.73, 4.23, 19.49], [-10.15, 6.16, 19.83], [-9.07, 2.06, 20.41], [-6.52, 1.34, 20.82], [-6.16, 8.66, 21.07], [-8.85, 8.18, 21.0], [-0.17, 4.04, 21.36], [-7.57, 5.99, 21.77], [-5.34, 2.34, 33.14], [-7.42, 3.36, 31.91], [-5.34, 2.34, 30.65], [-7.41, 3.36, 29.36], [-5.34, 2.34, 28.08], [-7.39, 3.37, 26.82], [-5.28, 2.34, 25.5], [-7.33, 3.34, 24.33], [-5.23, 2.2, 23.01], [-2.22, 3.36, 33.14], [-4.3, 4.38, 31.91], [-2.22, 3.36, 30.65], [-4.3, 4.38, 29.36], [-2.22, 3.36, 28.08], [-4.29, 4.41, 26.76], [-2.2, 3.35, 25.4], [-4.25, 4.36, 24.16], [-2.52, 3.32, 22.5], [-9.49, 4.38, 33.14], [-1.19, 5.4, 31.91], [-9.49, 4.38, 30.65], [-1.18, 5.4, 29.36], [-9.49, 4.38, 28.08], [-1.22, 5.42, 26.79], [-9.48, 4.35, 25.61], [-1.12, 5.32, 24.25], [-9.27, 4.46, 23.3], [-4.3, 9.48, 33.14], [-6.38, 0.3, 31.91], [-4.3, 9.48, 30.65], [-6.38, 0.3, 29.36], [-4.3, 9.49, 28.08], [-6.37, 0.31, 26.78], [-4.27, 9.49, 25.46], [-6.4, 0.3, 24.16], [-4.35, 9.65, 22.88], [-1.18, 0.3, 33.14], [-3.26, 1.32, 31.91], [-1.18, 0.3, 30.65], [-3.26, 1.32, 29.36], [-1.18, 0.3, 28.08], [-3.25, 1.32, 26.79], [-1.2, 0.26, 25.48], [-3.19, 1.3, 24.21], [-1.16, 0.2, 22.99], [-8.45, 1.32, 33.14], [-0.15, 2.34, 31.91], [-8.45, 1.32, 30.65], [-0.15, 2.34, 29.36], [-8.45, 1.32, 28.08], [-0.16, 2.32, 26.77], [-8.46, 1.32, 25.47], [-0.09, 2.3, 24.17], [-8.43, 1.2, 22.89], [-3.26, 6.42, 33.14], [-5.34, 7.44, 31.91], [-3.26, 6.42, 30.65], [-5.34, 7.44, 29.36], [-3.26, 6.43, 28.08], [-5.32, 7.43, 26.8], [-3.27, 6.42, 25.32], [-5.47, 7.58, 24.29], [-4.92, 6.33, 22.35], [-0.15, 7.44, 33.14], [-2.22, 8.47, 31.91], [-0.15, 7.44, 30.65], [-2.22, 8.47, 29.36], [-0.15, 7.45, 28.08], [-2.24, 8.43, 26.75], [-0.22, 7.44, 25.4], [-2.3, 8.46, 24.14], [-10.25, 6.68, 22.48], [-7.41, 8.46, 33.14], [-9.49, 9.49, 31.91], [-7.41, 8.46, 30.65], [-9.49, 9.49, 29.36], [-7.42, 8.47, 28.08], [-9.51, 9.49, 26.8], [-7.46, 8.51, 25.57], [-9.52, 9.5, 24.28], [-7.63, 8.42, 23.11], [-6.38, 5.4, 33.14], [-8.45, 6.42, 31.91], [-6.38, 5.4, 30.65], [-8.45, 6.42, 29.36], [-6.38, 5.4, 28.08], [-8.45, 6.43, 26.85], [-6.34, 5.43, 25.41], [-8.5, 6.48, 24.4], [-7.69, 3.4, 21.85]], "relaxed_positions_A": [[-3.79, 5.13, 7.18], [-10.31, 7.73, 7.91], [-1.18, 5.23, 7.44], [-2.5, 2.36, 7.89], [-5.06, 3.15, 8.49], [-1.36, 9.99, 8.27], [-2.53, 7.22, 8.66], [-3.92, 10.13, 9.01], [-2.45, 4.26, 9.69], [-5.09, 5.97, 9.76], [-3.71, 2.07, 10.34], [-1.15, 1.46, 10.38], [-1.26, 8.75, 10.67], [-3.85, 8.11, 10.73], [-5.03, 4.07, 11.46], [-2.47, 6.01, 11.59], [-4.01, 0.13, 12.03], [-2.52, 2.92, 12.51], [-1.45, 0.29, 12.67], [-5.12, 7.04, 12.76], [-2.67, 8.27, 13.5], [-1.14, 4.82, 13.58], [-0.07, 2.18, 13.74], [-3.77, 4.94, 14.19], [-0.17, 9.34, 14.69], [-2.77, 0.99, 14.81], [-4.05, 7.2, 15.39], [-1.42, 6.59, 15.51], [-1.42, 3.61, 15.84], [-4.05, 3.0, 15.96], [-2.74, 9.22, 16.61], [-0.19, 0.83, 16.65], [-3.75, 5.28, 17.15], [-0.06, 8.07, 17.61], [-1.13, 5.39, 17.79], [-2.73, 1.89, 17.9], [-5.19, 3.1, 18.56], [-1.42, 9.97, 18.79], [-2.43, 7.32, 18.88], [-3.98, 9.96, 19.48], [-2.52, 4.2, 19.74], [-4.93, 6.22, 19.78], [-3.84, 2.04, 20.51], [-1.33, 1.49, 20.82], [-0.98, 8.69, 21.07], [-3.5, 8.09, 21.25], [-5.15, 4.07, 21.38], [-2.34, 5.93, 21.87], [-8.98, 5.13, 7.18], [-5.12, 7.73, 7.91], [-6.38, 5.23, 7.44], [-7.69, 2.36, 7.89], [-10.25, 3.15, 8.49], [-6.55, 9.99, 8.27], [-7.72, 7.22, 8.66], [-9.12, 10.13, 9.01], [-7.65, 4.26, 9.69], [-10.28, 5.97, 9.76], [-8.9, 2.07, 10.34], [-6.34, 1.46, 10.38], [-6.45, 8.75, 10.67], [-9.05, 8.11, 10.73], [-10.22, 4.07, 11.46], [-7.66, 6.01, 11.59], [-9.2, 0.13, 12.03], [-7.71, 2.92, 12.51], [-6.64, 0.29, 12.67], [-10.31, 7.04, 12.76], [-7.86, 8.27, 13.5], [-6.34, 4.82, 13.58], [-5.27, 2.18, 13.74], [-8.96, 4.94, 14.19], [-5.36, 9.34, 14.69], [-7.96, 0.99, 14.81], [-9.24, 7.2, 15.39], [-6.61, 6.59, 15.51], [-6.61, 3.61, 15.84], [-9.24, 3.0, 15.96], [-7.93, 9.22, 16.58], [-5.36, 0.84, 16.69], [-8.96, 5.27, 17.13], [-5.24, 8.07, 17.61], [-6.29, 5.43, 17.73], [-7.91, 1.84, 17.85], [-0.03, 3.03, 18.51], [-6.61, 9.91, 18.79], [-7.65, 7.33, 18.8], [-9.22, 10.02, 19.32], [-7.74, 4.2, 19.49], [-10.1, 6.14, 19.84], [-9.06, 2.04, 20.48], [-6.48, 1.37, 20.8], [-6.12, 8.65, 21.13], [-8.82, 8.2, 21.02], [-0.16, 4.03, 21.38], [-7.54, 6.02, 21.82], [-5.33, 2.34, 33.18], [-7.41, 3.36, 31.95], [-5.33, 2.34, 30.69], [-7.41, 3.36, 29.4], [-5.33, 2.34, 28.12], [-7.38, 3.36, 26.86], [-5.28, 2.35, 25.53], [-7.33, 3.34, 24.32], [-5.23, 2.22, 23.04], [-2.22, 3.36, 33.18], [-4.3, 4.38, 31.95], [-2.22, 3.36, 30.69], [-4.3, 4.38, 29.4], [-2.22, 3.36, 28.12], [-4.28, 4.41, 26.81], [-2.2, 3.36, 25.44], [-4.24, 4.37, 24.17], [-2.51, 3.34, 22.52], [-9.49, 4.38, 33.18], [-1.18, 5.4, 31.95], [-9.49, 4.38, 30.69], [-1.18, 5.4, 29.4], [-9.49, 4.38, 28.12], [-1.2, 5.41, 26.83], [-9.45, 4.36, 25.64], [-1.1, 5.31, 24.27], [-9.28, 4.45, 23.33], [-4.3, 9.48, 33.18], [-6.37, 0.3, 31.95], [-4.3, 9.48, 30.69], [-6.37, 0.3, 29.4], [-4.3, 9.48, 28.12], [-6.37, 0.31, 26.82], [-4.26, 9.47, 25.49], [-6.4, 0.29, 24.12], [-4.32, 9.64, 22.9], [-1.18, 0.3, 33.18], [-3.26, 1.32, 31.95], [-1.18, 0.3, 30.69], [-3.26, 1.32, 29.4], [-1.18, 0.3, 28.12], [-3.24, 1.32, 26.82], [-1.2, 0.27, 25.5], [-3.19, 1.32, 24.22], [-1.18, 0.21, 23.0], [-8.45, 1.32, 33.18], [-0.14, 2.34, 31.95], [-8.45, 1.32, 30.69], [-0.14, 2.34, 29.4], [-8.45, 1.32, 28.12], [-0.15, 2.32, 26.82], [-8.46, 1.31, 25.51], [-0.08, 2.29, 24.19], [-8.42, 1.25, 22.91], [-3.26, 6.42, 33.18], [-5.34, 7.44, 31.95], [-3.26, 6.42, 30.69], [-5.33, 7.44, 29.4], [-3.26, 6.42, 28.12], [-5.32, 7.43, 26.84], [-3.26, 6.42, 25.37], [-5.47, 7.58, 24.31], [-4.9, 6.35, 22.36], [-0.14, 7.44, 33.18], [-2.22, 8.46, 31.95], [-0.14, 7.44, 30.69], [-2.22, 8.46, 29.4], [-0.14, 7.44, 28.12], [-2.24, 8.44, 26.8], [-0.22, 7.44, 25.46], [-2.3, 8.46, 24.15], [-10.25, 6.71, 22.5], [-7.41, 8.46, 33.18], [-9.49, 9.48, 31.95], [-7.41, 8.46, 30.69], [-9.49, 9.48, 29.4], [-7.41, 8.46, 28.12], [-9.51, 9.48, 26.83], [-7.46, 8.49, 25.59], [-9.53, 9.48, 24.28], [-7.63, 8.43, 23.13], [-6.37, 5.4, 33.18], [-8.45, 6.42, 31.95], [-6.37, 5.4, 30.69], [-8.45, 6.42, 29.4], [-6.37, 5.4, 28.12], [-8.45, 6.43, 26.89], [-6.34, 5.44, 25.45], [-8.52, 6.49, 24.4], [-7.66, 3.44, 21.85]], "largest_force_eV_per_A": 0.034}, "notes_on_the_results": {"warnings": ["The joined cell has rearranged, moving an atom of Si in WSi₂ by 2.6 Å, and another search could end elsewhere.", "The crystals have begun to react or mix, and the values include that. These atoms have lost at least half of their shortest bonds to their own crystal, and are bonded to the other: 1 Si of WSi₂ (from W to Nb)."]}, "run_times": ["structure search with the learned potential PET-MAD and D3 (186 atoms): 455 s on 16 vCPUs (AMD EPYC).", "r²SCAN+rVV10 relaxation of a slab in our DFT code, 7 runs (90 to 186 atoms): 89 to 649 s each on 16 vCPUs (Intel Xeon).", "r²SCAN+rVV10 single point of a slab in our DFT code, 3 runs (186 atoms): 298 to 351 s each on 60 vCPUs (AMD EPYC, Intel Xeon).", "r²SCAN+rVV10 single point of a slab in our DFT code, 4 runs (90 to 96 atoms): 58 to 215 s each on 16 vCPUs (Intel Xeon)."]}